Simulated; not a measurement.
{"formula": "TlPrIn2I6", "space_group": "R3", "property": "refractive index and optical absorption", "method": {"name": "r²SCAN+rVV10 by independent particles, moved to HSE06's gap, without excitons, local fields, phonons or spin–orbit coupling", "program": "our DFT code", "known_error": "We have no test with 4f electrons held in the core, and in our tests on 54 other crystals with direct gaps over 1.2 eV, it missed the refractive index measured below the gap by 3% on average."}, "notes": ["If p, d or f levels of Tl and I form a band edge, spin–orbit coupling mixes them, which can shrink the spread between polarisations. The 4f electrons of Pr are held in the core, so every transition from or to them is missing, and the real crystal can absorb light below these onsets.", "The onsets share the error of HSE06's gap. In our tests on six semiconductors with 4f electrons in the core, HSE06's gap was narrower than the measured one, mostly an edge of absorption, by 0.35 eV on average and by up to 0.6.", "In our tests on five halides of Tl or Pb, HSE06's gap with the coupling was 0.4 to 1.0 eV narrower than the measured one.", "The remaining notes are on the crystal's structure and ground state.", "Pr is calculated as trivalent, with its 4f electrons held in the core, so their moment and levels are left out. Its PAW file is pslibrary's, regenerated with an added f projector that was set by agreement with VASP.", "The gap in r²SCAN+rVV10 is usually too narrow, but the 4f levels that are left out, above all Pr's and Tb's, can really lie inside a wide gap, and make the real one narrower still.", "With spin–orbit coupling a gap in r²SCAN+rVV10 is usually too narrow, so it needn't be nearer the real one than the gap without.", "The ground state's values with spin–orbit coupling are our DFT code's without it, plus the changes that VASP finds in r²SCAN, since our DFT code can't add it with our PAW files that hold 4f electrons in the core."], "caution": "Some of these results are doubtful; see the notes after them.", "structure": {"cell": {"a": 8.651, "c": 21.143}, "sites": [["Tl", "3a", 0, 0, 0], ["Pr", "3a", 0, 0, 0.4842], ["In", "3a", 0, 0, 0.2764], ["In", "3a", 0, 0, 0.7952], ["I", "9b", 0.0049, 0.3892, 0.2291], ["I", "9b", 0.0448, 0.6557, 0.0563]], "relaxed_in": "r²SCAN+rVV10", "starting_structure": "a calculated one from the Alexandria database"}, "values": {"refractive_index_at_long_wavelengths": 2.25, "electronic_permittivity": 5.05, "refractive_index_at_589_nm": 2.42, "refractive_index_at_589_nm_by_polarisation": {"across c": 2.46, "along c": 2.34}, "birefringence_at_long_wavelengths": 0.08, "birefringence_at_589_nm": 0.122, "abbe_number": 8.1, "onset_of_direct_absorption_at_1_per_μm_eV": 3.04, "onset_above_band_gap_eV": 0.16, "onset_of_direct_absorption_at_10_per_μm_eV": 3.14, "direct_absorption_at_589_nm_per_μm": 0, "efficiency_of_an_ideal_solar_cell_0.5_μm_thick_by_direct_absorption_percent": 3.8}, "ground_state": {"method": "r²SCAN+rVV10", "program": "our DFT code", "energy_above_hull_meV_per_atom": 84, "magnetic_order_without_4f_moments": "none"}, "notes_on_the_results": {"notes": ["Every transition is moved up by 0.44 eV, which makes the least direct gap 3.04 eV, as in HSE06. The band gap in HSE06 is 2.88 eV, and without phonons nothing is absorbed between the two.", "The transition across r²SCAN+rVV10's least direct gap, at Γ, is allowed: its Kane energy 2|p|²/m is 1.13 eV, as a mean over polarisations (1.7 across c and 0.00 along c). That is summed over the 2 transitions within about 0.03 eV of the lowest.", "Some polarisation reaches 1 per μm at 3.04 eV, and at 3.13 eV all of them do, a spread of 0.08 eV. By axis, it is first reached at 3.04 eV across c and 3.13 eV along c.", "Up to 10 eV, the mean ε₂, smoothed by 0.1 eV, has peaks of 4.3 at 3.4 eV, 8.1 at 5.3 eV and 3.2 at 9.0 eV.", "Sunlight (AM1.5G) offers 2.5 mA/cm² above the band gap of 2.88 eV, of which a film 500 nm thick on a mirror, with no reflection at its front, absorbs 1.6 by direct transitions. With only the radiative loss of a perfect absorber with that gap, a film's efficiency would be 3.8%.", "Spin–orbit coupling, which is left out, narrows the least direct gap by an estimated 0.10 eV, and may move the onsets by as much.", "The remaining notes are on the crystal's structure and ground state.", "The crystal's relaxation moved far from the starting structure.", "The ground state's band edges weren't searched for again with spin–orbit coupling, so its gap with that may be too wide."]}, "run_times": {"this_property": ["Our DFT code, HSE06 single point with band energies (10 atoms, 3×3×3 k-mesh, bands at 3 k-points): 2.0 min on 16 vCPUs (Intel Xeon).", "Our DFT code, r²SCAN+rVV10 single point with independent-particle optics (10 atoms, 50 k-points, 156 bands, k·p interpolation between the k-points): 40 s on 4 vCPUs (AMD EPYC).", "Our DFT code, r²SCAN+rVV10 single point with independent-particle optics (10 atoms, 50 k-points, 1 k-point for the optics, 34 empty bands): 31 s on 4 vCPUs (AMD EPYC).", "Together these used 36 vCPU-minutes."]}}